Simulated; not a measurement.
{"subject": "Diffusion of Te along the Σ11 (113)[1-10] symmetric tilt boundary of Ir (fcc)", "series": ["Solutes and the host's own atoms diffusing along the Σ11 (113)[1-10] symmetric tilt boundary of Ir (fcc), in which the moving element changes", "Diffusion of Te along grain boundaries of Ir (fcc), in which the boundary changes", "Diffusion of Te along the Σ11 (113)[1-10] symmetric tilt boundary of metals, in which the host changes"], "method": "Plane-wave PAW r²SCAN, at a cutoff of 570 eV, with no spin–orbit coupling, zero-point energy, tunnelling or entropy. The periodic cell has 154 sites and one defect, 9.0 Å from its images. Its size is fixed, as are the atoms at its second boundary, 12.9 Å away. The perfect crystal's cell has 108 sites, and meshes that are about as dense. A learned potential proposed the defect's forms and the hops between them, some of several atoms at once, within about 4.5 Å of the boundary. An optimiser of ours then relaxed on r²SCAN's forces the forms that might be lowest, and the forms and saddles of the lowest routes, aiming at 0.03 eV/Å, on 4 k-points and with a Gaussian smearing of 0.25 eV. Those runs had no spin. It passed by those of the host's hops that the potential, corrected by the case's DFT results, put about 0.3 eV or more under their route's top. Hops in which atoms pass from site to site in a ring round the cell were left out. Each relaxed hop was traced from end to end, in steps that move no atom by more than about 1 Å, so a short one may have no points but its ends and its top. No frequencies were calculated. Each energy is a single point on 28 k-points, with a search for lower electronic states, extrapolated from a smearing of 0.15 eV. There the program solves a few k-points and interpolates to the rest, and the search's trials take a coarser mesh. The other methods are such single points on r²SCAN's deciding structures, on 28 k-points, scaled to their own volume of Ir: PBEsol (330 eV, lengths × 0.9959) and RPBE (330 eV, lengths × 1.011). Lengths, charges and moments are r²SCAN's. A route is a chain of hops that carries Te on without end, at least partly along the named direction, and its migration barrier is its highest point over that defect's lowest form. A guest and its vacancy or extra atom travel together, within about half the cell's width, so routes on which they part are left out. Each activation energy counts from the lowest state in its own cell, so where the boundary binds the mover it can have a higher one than the crystal and still carry more. An activation energy adds the cost of forming that defect from the lowest state of Te in the same cell, with the host's atoms taken from or given to the perfect crystal.", "known_errors": "In random cases without a gap, a second search, twice as hard and on another potential, changed the easiest direction's value by 0.03 eV on average (2% of the mean value), and by over 0.1 eV in 4 of 32, and the other direction's by 0.02 eV on average (1% of the mean value), and by over 0.1 eV in 3 of 32. In tests, mostly of metals' grain boundaries, a new search in a cell of about twice the area changed the easiest direction's value by 0.15 eV on average (8% of the mean value), and by over 0.1 eV in 7 of 12, and the other direction's by 0.13 eV on average (6% of the mean value), and by over 0.1 eV in 3 of 11. One ordered boundary or interface at 0 K isn't a real one, which is more disordered and has many routes.", "lab_check": "This sort missed its lab check, of activation energies in metals. Differences between guests in one metal were off by 0.41 eV, or 148% of their measured size. Differences between metals' self-diffusion were off by 0.50 eV, or 54% of their measured size. Most guests' measurements are of the triple product, which includes segregation, and were compared with the route's top over the guest in the perfect crystal. The median of three of our higher-energy boundaries stood for a polycrystal. Each was taken in its easiest direction, though a real polycrystal needs the harder ones too.", "clean_boundary": {"method": "r²SCAN", "crystal": "fcc", "sigma": 11, "disorientation_deg": 50.48, "energy_J_m2": 0.605, "excess_volume_A": 0.13, "work_of_separation_J_m2": 5.66, "roomiest_hole_radius_A": 2.08, "roomiest_hole_radius_in_the_bulk_A": 1.92, "repeat_in_coincidence_cells": 1, "found_by": "A search of 2,755 trials on interatomic potentials, ranked by the learned PET-MAD, varied the grains' slide, the boundary's number of atoms and its repeat, at the crystal's composition. r²SCAN relaxed the lowest candidates, and this is the lowest of those that ended soundly, or the simplest that ties with it."}, "in_the_perfect_crystal": [{"defect": "Te on a site", "searched": {"PET-MAD": {"starts": 5, "forms": 1}, "r²SCAN": {"forms": 1}}, "forms": [{"form": "A", "Te": {"neighbours_A": {"Ir": [2.76, 2.76, 2.77, 2.77, 2.77, 2.77, 2.77, 2.77, 2.77, 2.77, 2.77, 2.77]}, "next_atom_beyond_those_A": 3.84, "Voronoi_volume_A3": 15.0, "from_the_nearest_Ir_site_A": 0.0, "Bader_charge_e": 0.73}, "over_the_lowest_form_eV": {"r²SCAN": 0.0}}], "lowest_form_over_the_lowest_state_of_Te_here_eV": {"r²SCAN": 0.0, "PBEsol": 0.0, "RPBE": 0.0}}, {"defect": "Te in place of Ir, with one Ir vacancy", "searched": {"PET-MAD": {"starts": 20, "forms": 4, "paths": 8}, "r²SCAN": {"forms": 2, "paths": 2, "further_tops_looked_at": 1}}, "forms": [{"form": "A", "Te": {"neighbours_A": {"Ir": [2.65, 2.66, 2.66, 2.66, 2.78, 2.78, 2.88, 2.88, 2.88, 2.88, 2.99]}, "next_atom_beyond_those_A": 3.65, "Voronoi_volume_A3": 16.6, "from_the_nearest_Ir_site_A": 0.25, "Bader_charge_e": 0.69}, "emptiest_Ir_site_before_it_was_emptied": {"neighbours_A": {"Ir": [2.72, 2.72, 2.72, 2.72, 2.72, 2.72, 2.72, 2.72, 2.72, 2.72, 2.72, 2.72]}, "next_atom_beyond_those_A": 3.84, "Voronoi_volume_A3": 14.2}, "nearest_atom_to_that_site_now_A": 2.47, "Te_to_that_A": 2.47, "over_the_lowest_form_eV": {"r²SCAN": 0.0}}, {"form": "B", "Te": {"neighbours_A": {"Ir": [2.75, 2.76, 2.76, 2.76, 2.76, 2.77, 2.77, 2.77, 2.77, 2.77, 2.8, 2.8]}, "next_atom_beyond_those_A": 3.83, "Voronoi_volume_A3": 15.0, "from_the_nearest_Ir_site_A": 0.01, "Bader_charge_e": 0.7}, "emptiest_Ir_site_before_it_was_emptied": {"neighbours_A": {"Ir": [2.72, 2.72, 2.72, 2.72, 2.72, 2.72, 2.72, 2.72, 2.72, 2.72, 2.72, 2.72]}, "next_atom_beyond_those_A": 3.84, "Voronoi_volume_A3": 14.2}, "nearest_atom_to_that_site_now_A": 2.64, "Te_to_that_A": 4.7, "over_the_lowest_form_eV": {"r²SCAN": 0.79}}], "lowest_form_over_the_lowest_state_of_Te_here_eV": {"r²SCAN": 0.82, "PBEsol": 1.07, "RPBE": 0.79}, "main_hops": [{"hop": 1, "between_forms": ["A", "A"], "atoms_that_move_A": [["Te", 2.21]], "Te_at_the_top": {"neighbours_A": {"Ir": [2.48, 2.48, 2.48, 2.48]}, "next_atom_beyond_those_A": 3.04, "Voronoi_volume_A3": 18.4, "Bader_charge_e": 0.76}, "top_over_its_two_ends_eV": {"r²SCAN": [0.71, 0.71]}, "top_over_the_lowest_form_eV": {"r²SCAN": 0.71}}, {"hop": 2, "between_forms": ["A", "B"], "atoms_that_move_A": [["Ir", 2.6]], "Ir_at_the_top": {"neighbours_A": {"Ir": [2.48, 2.49, 2.49, 2.51, 2.84, 2.91, 2.92, 2.99]}, "next_atom_beyond_those_A": 3.41, "Voronoi_volume_A3": 17.7, "Bader_charge_e": 0.06}, "top_over_its_two_ends_eV": {"r²SCAN": [2.74, 1.95]}, "top_over_the_lowest_form_eV": {"r²SCAN": 2.74}}], "lowest_route_in_any_direction": {"hops_in_a_repeat": 7, "repeat_A": 2.72, "highest_hop": 2, "migration_barrier_eV": {"r²SCAN": 2.74, "PBEsol": 2.85, "RPBE": 2.55}}}, {"defect": "Te as an interstitial, or on a site beside an interstitial Ir atom", "not_calculated": "The learned potential put this defect's forms, and any routes that it found, over 1 eV above another's."}], "at_the_boundary": [{"defect": "Te on a site", "searched": {"PET-MAD": {"starts": 20, "forms": 4}, "r²SCAN": {"forms": 2}}, "forms": [{"form": "A", "Te": {"height_A": 1.25, "neighbours_A": {"Ir": [2.56, 2.72, 2.72, 2.73, 2.76, 2.77, 2.78, 2.78, 2.84, 2.85, 2.85]}, "next_atom_beyond_those_A": 3.72, "Voronoi_volume_A3": 15.5, "from_the_nearest_Ir_site_A": 0.05, "Bader_charge_e": 0.7}, "over_the_lowest_form_eV": {"r²SCAN": 0.0}}], "lowest_form_over_the_lowest_state_of_Te_here_eV": {"r²SCAN": 0.0, "PBEsol": 0.0, "RPBE": 0.0}}, {"defect": "Te in place of Ir, with one Ir vacancy", "searched": {"PET-MAD": {"starts": 103, "forms": 85, "paths": 291}, "r²SCAN": {"forms": 13, "paths": 8, "further_tops_looked_at": 7}}, "forms": [{"form": "A", "Te": {"height_A": 0.69, "neighbours_A": {"Ir": [2.63, 2.65, 2.65, 2.79, 2.79, 2.97, 2.97, 2.98, 3.22, 3.22]}, "next_atom_beyond_those_A": 3.37, "Voronoi_volume_A3": 18.8, "from_the_nearest_Ir_site_A": 0.6, "Bader_charge_e": 0.68}, "emptiest_Ir_site_before_it_was_emptied": {"height_A": 1.29, "neighbours_A": {"Ir": [2.58, 2.67, 2.67, 2.67, 2.67, 2.68, 2.72, 2.72, 2.76, 2.76, 2.8]}, "next_atom_beyond_those_A": 3.75, "Voronoi_volume_A3": 14.6}, "nearest_atom_to_that_site_now_A": 1.98, "Te_to_that_A": 1.98, "over_the_lowest_form_eV": {"r²SCAN": 0.0}}, {"form": "B", "Te": {"height_A": 0.95, "neighbours_A": {"Ir": [2.5, 2.55, 2.59, 2.59, 2.65, 2.92, 2.92, 3.23, 3.24]}, "next_atom_beyond_those_A": 3.62, "Voronoi_volume_A3": 18.1, "from_the_nearest_Ir_site_A": 1.4, "Bader_charge_e": 0.68}, "emptiest_Ir_site_before_it_was_emptied": {"height_A": 1.29, "neighbours_A": {"Ir": [2.58, 2.67, 2.67, 2.67, 2.67, 2.68, 2.72, 2.72, 2.76, 2.76, 2.8]}, "next_atom_beyond_those_A": 3.75, "Voronoi_volume_A3": 14.6}, "nearest_atom_to_that_site_now_A": 1.41, "Te_to_that_A": 1.41, "over_the_lowest_form_eV": {"r²SCAN": 0.36}}, {"form": "C", "Te": {"height_A": 1.28, "neighbours_A": {"Ir": [2.57, 2.63, 2.66, 2.71, 2.74, 2.8, 2.82, 2.88, 2.93, 2.93]}, "next_atom_beyond_those_A": 3.56, "Voronoi_volume_A3": 17.0, "from_the_nearest_Ir_site_A": 0.19, "Bader_charge_e": 0.67}, "emptiest_Ir_site_before_it_was_emptied": {"height_A": 1.29, "neighbours_A": {"Ir": [2.58, 2.67, 2.67, 2.67, 2.67, 2.68, 2.72, 2.72, 2.76, 2.76, 2.8]}, "next_atom_beyond_those_A": 3.75, "Voronoi_volume_A3": 14.6}, "nearest_atom_to_that_site_now_A": 2.51, "Te_to_that_A": 2.53, "over_the_lowest_form_eV": {"r²SCAN": 0.39}}, {"form": "D", "Te": {"height_A": 1.16, "neighbours_A": {"Ir": [2.52, 2.65, 2.65, 2.75, 2.77, 2.81, 2.86, 2.88, 2.89, 2.94]}, "next_atom_beyond_those_A": 3.54, "Voronoi_volume_A3": 17.1, "from_the_nearest_Ir_site_A": 0.23, "Bader_charge_e": 0.68}, "emptiest_Ir_site_before_it_was_emptied": {"height_A": 0.0, "neighbours_A": {"Ir": [2.72, 2.72, 2.74, 2.74, 2.74, 2.74, 2.76, 2.76, 2.76, 2.76, 2.8, 2.8]}, "next_atom_beyond_those_A": 3.9, "Voronoi_volume_A3": 15.0}, "nearest_atom_to_that_site_now_A": 2.54, "Te_to_that_A": 2.54, "over_the_lowest_form_eV": {"r²SCAN": 0.65}}, {"form": "E", "Te": {"height_A": 0.1, "neighbours_A": {"Ir": [2.68, 2.69, 2.72, 2.75, 2.81, 2.84, 2.86, 2.88, 2.9, 2.92, 2.92]}, "next_atom_beyond_those_A": 3.76, "Voronoi_volume_A3": 17.0, "from_the_nearest_Ir_site_A": 0.17, "Bader_charge_e": 0.61}, "emptiest_Ir_site_before_it_was_emptied": {"height_A": 1.29, "neighbours_A": {"Ir": [2.58, 2.67, 2.67, 2.67, 2.67, 2.68, 2.72, 2.72, 2.76, 2.76, 2.8]}, "next_atom_beyond_those_A": 3.75, "Voronoi_volume_A3": 14.6}, "nearest_atom_to_that_site_now_A": 2.55, "Te_to_that_A": 2.6, "over_the_lowest_form_eV": {"r²SCAN": 0.8}}, {"form": "F", "Te": {"height_A": 1.23, "neighbours_A": {"Ir": [2.55, 2.72, 2.73, 2.73, 2.75, 2.75, 2.8, 2.8, 2.81, 2.84, 2.84]}, "next_atom_beyond_those_A": 3.74, "Voronoi_volume_A3": 15.4, "from_the_nearest_Ir_site_A": 0.08, "Bader_charge_e": 0.69}, "emptiest_Ir_site_before_it_was_emptied": {"height_A": 1.29, "neighbours_A": {"Ir": [2.58, 2.67, 2.67, 2.67, 2.67, 2.68, 2.72, 2.72, 2.76, 2.76, 2.8]}, "next_atom_beyond_those_A": 3.75, "Voronoi_volume_A3": 14.6}, "nearest_atom_to_that_site_now_A": 2.5, "Te_to_that_A": 3.68, "over_the_lowest_form_eV": {"r²SCAN": 1.02}}, {"form": "G", "Te": {"height_A": 0.01, "neighbours_A": {"Ir": [2.73, 2.73, 2.78, 2.78, 2.79, 2.79, 2.8, 2.81, 2.89, 2.89, 2.91, 2.94]}, "next_atom_beyond_those_A": 3.8, "Voronoi_volume_A3": 16.0, "from_the_nearest_Ir_site_A": 0.14, "Bader_charge_e": 0.65}, "emptiest_Ir_site_before_it_was_emptied": {"height_A": 1.29, "neighbours_A": {"Ir": [2.58, 2.67, 2.67, 2.67, 2.67, 2.68, 2.72, 2.72, 2.76, 2.76, 2.8]}, "next_atom_beyond_those_A": 3.75, "Voronoi_volume_A3": 14.6}, "nearest_atom_to_that_site_now_A": 2.51, "Te_to_that_A": 4.8, "over_the_lowest_form_eV": {"r²SCAN": 1.39}}, {"form": "H", "Te": {"height_A": 0.0, "neighbours_A": {"Ir": [2.75, 2.75, 2.75, 2.76, 2.77, 2.83, 2.83, 2.84, 2.84, 2.86, 2.96, 2.96]}, "next_atom_beyond_those_A": 3.76, "Voronoi_volume_A3": 16.1, "from_the_nearest_Ir_site_A": 0.15, "Bader_charge_e": 0.69}, "emptiest_Ir_site_before_it_was_emptied": {"height_A": 0.0, "neighbours_A": {"Ir": [2.72, 2.72, 2.74, 2.74, 2.74, 2.74, 2.76, 2.76, 2.76, 2.76, 2.8, 2.8]}, "next_atom_beyond_those_A": 3.9, "Voronoi_volume_A3": 15.0}, "nearest_atom_to_that_site_now_A": 2.59, "Te_to_that_A": 5.36, "over_the_lowest_form_eV": {"r²SCAN": 1.46}}], "lowest_form_over_the_lowest_state_of_Te_here_eV": {"r²SCAN": 0.4, "PBEsol": 0.54, "RPBE": 0.34}, "main_hops": [{"hop": 1, "between_forms": ["C", "B"], "atoms_that_move_A": [["Te", 1.23]], "Te_at_the_top": {"height_A": 1.13, "neighbours_A": {"Ir": [2.54, 2.54, 2.55, 2.6, 2.82, 2.9, 3.02]}, "next_atom_beyond_those_A": 3.2, "Voronoi_volume_A3": 17.9, "Bader_charge_e": 0.68}, "top_over_its_two_ends_eV": {"r²SCAN": [0.16, 0.19]}, "top_over_the_lowest_form_eV": {"r²SCAN": 0.55}}, {"hop": 2, "between_forms": ["E", "D"], "atoms_that_move_A": [["Te", 2.38]], "Te_at_the_top": {"height_A": 0.65, "neighbours_A": {"Ir": [2.45, 2.45, 2.49, 2.6, 2.92, 2.98, 3.04]}, "next_atom_beyond_those_A": 3.43, "Voronoi_volume_A3": 19.0, "Bader_charge_e": 0.71}, "top_over_its_two_ends_eV": {"r²SCAN": [0.63, 0.78]}, "top_over_the_lowest_form_eV": {"r²SCAN": 1.43}}, {"hop": 3, "between_forms": ["A", "F"], "atoms_that_move_A": [["Ir", 2.69]], "Ir_at_the_top": {"height_A": 1.0, "neighbours_A": {"Ir": [2.5, 2.61, 2.62, 2.74, 2.78, 2.93, 3.03], "Te": [2.52]}, "next_atom_beyond_those_A": 3.32, "Voronoi_volume_A3": 17.6, "Bader_charge_e": -0.07}, "top_over_its_two_ends_eV": {"r²SCAN": [1.99, 0.97]}, "top_over_the_lowest_form_eV": {"r²SCAN": 1.99}}, {"hop": 4, "between_forms": ["F", "C"], "atoms_that_move_A": [["Ir", 2.43]], "Ir_at_the_top": {"height_A": 0.09, "neighbours_A": {"Ir": [2.5, 2.56, 2.64, 2.74, 2.83, 3.06], "Te": [2.99]}, "next_atom_beyond_those_A": 3.21, "Voronoi_volume_A3": 18.7, "Bader_charge_e": 0.05}, "top_over_its_two_ends_eV": {"r²SCAN": [1.0, 1.63]}, "top_over_the_lowest_form_eV": {"r²SCAN": 2.02}}, {"hop": 5, "between_forms": ["G", "H"], "atoms_that_move_A": [["Ir", 2.76]], "Ir_at_the_top": {"height_A": 0.7, "neighbours_A": {"Ir": [2.38, 2.49, 2.49, 2.8, 2.85, 2.86, 2.99]}, "next_atom_beyond_those_A": 3.42, "Voronoi_volume_A3": 18.3, "Bader_charge_e": 0.11}, "top_over_its_two_ends_eV": {"r²SCAN": [1.9, 1.84]}, "top_over_the_lowest_form_eV": {"r²SCAN": 3.29}}], "lowest_route_along_[1-10]": {"hops_in_a_repeat": 6, "repeat_A": {"[1-10]": 2.72, "[33-2]": 0.0}, "highest_hop": 4, "migration_barrier_eV": {"r²SCAN": 2.02, "PBEsol": 2.12, "RPBE": 1.92}}, "lowest_route_along_[33-2]": {"hops_in_a_repeat": 12, "repeat_A": {"[1-10]": 1.36, "[33-2]": 4.51}, "highest_hop": 5, "migration_barrier_eV": {"r²SCAN": 3.29, "PBEsol": 3.43, "RPBE": 3.05}}}, {"defect": "Te as an interstitial, or on a site beside an interstitial Ir atom", "not_calculated": "The learned potential put this defect's forms, and any routes that it found, over 1 eV above another's."}], "result": {"in the perfect crystal": {"carried_in_r²SCAN_by": "Te in place of Ir, with one Ir vacancy", "activation_energy_eV": {"r²SCAN": 3.57, "PBEsol": 3.92, "RPBE": 3.34}}, "along [1-10]": {"carried_in_r²SCAN_by": "Te in place of Ir, with one Ir vacancy", "activation_energy_eV": {"r²SCAN": 2.42, "PBEsol": 2.67, "RPBE": 2.26}}, "along [33-2]": {"carried_in_r²SCAN_by": "Te in place of Ir, with one Ir vacancy", "activation_energy_eV": {"r²SCAN": 3.7, "PBEsol": 3.97, "RPBE": 3.39}}, "segregation_energy_eV_negative_if_bound": {"r²SCAN": -0.88, "PBEsol": -0.88, "RPBE": -0.82}, "easiest_top_over_the_lowest_state_in_the_perfect_crystal_eV": {"r²SCAN": 1.54, "PBEsol": 1.78, "RPBE": 1.44}, "easiest_direction_less_the_perfect_crystal_eV": {"r²SCAN": -1.14, "PBEsol": -1.25, "RPBE": -1.08}, "agreement": "The methods agree on the sign. In r²SCAN, PBEsol and RPBE the activation energy is lower along the boundary. They span 0.17 eV, or 14% of the largest.", "with_the_segregation_energy_counted": {"about": "That difference plus the segregation energy is the change in the activation energy of the flux of Te, while it's dilute and in equilibrium with the perfect crystal. A strongly bound one soon fills its sites, and then gains less.", "easiest_direction_less_the_perfect_crystal_eV": {"r²SCAN": -2.02, "PBEsol": -2.14, "RPBE": -1.9}, "agreement": "The methods agree on the sign. In r²SCAN, PBEsol and RPBE that flux has a lower activation energy along the boundary. They span 0.24 eV, or 11% of the largest."}, "log10_rates": {"about": "The common logarithm of (kT/h) exp(−E/kT), per second, with that activation energy as E. The prefactor is assumed, and entropies and correlation are left out, so it may be off by a few powers of ten.", "at_100_C": {"easiest direction": {"r²SCAN": -19.8, "PBEsol": -23.2, "RPBE": -17.6, "spread": 5.6}, "perfect crystal": {"r²SCAN": -35.3, "PBEsol": -40.1, "RPBE": -32.2, "spread": 7.9}}, "at_400_C": {"easiest direction": {"r²SCAN": -5.0, "PBEsol": -6.8, "RPBE": -3.8, "spread": 3.0}, "perfect crystal": {"r²SCAN": -13.6, "PBEsol": -16.2, "RPBE": -11.9, "spread": 4.3}}}}, "structures": {"of": "Te in place of Ir, with one Ir vacancy, at the boundary, relaxed in r²SCAN", "cell_A": [[9.5158, -4.5086, 0.0], [0.0, 9.0173, 0.0], [0.0, 0.0, 25.7641]], "boundary_at_z_A": 12.88, "symbols": "Ir Ir Ir Ir Ir Ir Ir Ir Ir Ir Ir Ir Ir Ir Ir Ir Ir Ir Ir Ir Ir Ir Ir Ir Ir Ir Ir Ir Ir Ir Ir Ir Ir Ir Ir Ir Ir Ir Ir Ir Ir Ir Ir Ir Ir Ir Ir Ir Ir Ir Ir Ir Ir Ir Ir Ir Ir Ir Ir Ir Ir Ir Ir Ir Ir Ir Ir Ir Ir Ir Ir Ir Ir Ir Ir Ir Ir Ir Ir Ir Ir Ir Ir Ir Ir Ir Ir Ir Ir Ir Ir Ir Ir Ir Ir Ir Ir Ir Ir Ir Ir Ir Ir Ir Ir Ir Ir Ir Ir Ir Ir Ir Ir Ir Ir Ir Ir Ir Ir Ir Ir Ir Ir Ir Ir Ir Ir Ir Ir Ir Ir Ir Ir Ir Ir Ir Ir Ir Ir Ir Ir Ir Ir Ir Ir Ir Ir Ir Ir Ir Ir Ir Te", "lowest_form_A": [[0.68, 2.23, 0.0], [2.04, 0.2, 1.29], [2.04, 0.2, 24.47], [2.04, 6.74, 0.0], [3.4, 4.71, 1.29], [3.4, 4.71, 24.47], [3.4, 2.23, 0.0], [4.76, 0.2, 1.29], [4.76, 0.2, 24.47], [4.76, 6.74, 0.0], [6.12, 4.71, 1.29], [6.12, 4.71, 24.47], [6.12, 2.23, 0.0], [7.48, 0.2, 1.29], [7.48, 0.2, 24.47], [7.48, 6.74, 0.0], [8.84, 4.71, 1.29], [8.84, 4.71, 24.47], [8.84, 2.23, 0.0], [10.2, 0.2, 1.29], [10.2, 0.2, 24.47], [2.04, 2.67, 2.34], [0.68, 0.62, 3.56], [3.4, 3.07, 4.69], [2.04, 1.02, 5.87], [2.04, 3.49, 7.03], [0.69, 1.44, 8.19], [3.4, 3.89, 9.32], [2.04, 1.85, 10.55], [3.46, 2.22, 12.92], [2.04, 1.86, 15.22], [3.38, 3.9, 16.42], [0.69, 1.44, 17.58], [2.04, 3.49, 18.74], [2.04, 1.02, 19.9], [3.4, 3.07, 21.07], [0.68, 0.62, 22.21], [2.04, 2.67, 23.42], [3.4, 7.18, 2.34], [2.04, 5.13, 3.56], [4.76, 7.58, 4.7], [3.4, 5.53, 5.87], [3.4, 7.99, 7.02], [2.04, 5.95, 8.21], [4.76, 8.41, 9.32], [3.41, 6.37, 10.52], [3.41, 8.82, 11.6], [4.75, 6.76, 12.89], [3.42, 8.83, 14.18], [3.39, 6.33, 15.22], [4.76, 8.39, 16.44], [2.04, 5.95, 17.54], [3.4, 7.99, 18.75], [3.4, 5.53, 19.89], [4.76, 7.58, 21.07], [2.04, 5.13, 22.2], [3.4, 7.18, 23.42], [4.76, 2.67, 2.34], [3.4, 0.62, 3.56], [6.11, 3.07, 4.71], [4.76, 1.03, 5.86], [4.76, 3.48, 7.02], [3.39, 1.44, 8.19], [6.12, 3.89, 9.33], [4.74, 1.85, 10.53], [4.76, 4.3, 11.6], [6.13, 2.27, 12.89], [4.76, 4.3, 14.19], [4.74, 1.86, 15.24], [6.12, 3.89, 16.44], [3.39, 1.44, 17.58], [4.76, 3.48, 18.74], [4.76, 1.02, 19.9], [6.11, 3.07, 21.06], [3.4, 0.62, 22.21], [4.76, 2.67, 23.42], [6.12, 7.18, 2.35], [4.76, 5.13, 3.56], [7.48, 7.58, 4.71], [6.12, 5.54, 5.87], [6.12, 7.99, 7.02], [4.76, 5.95, 8.2], [7.48, 8.4, 9.33], [6.12, 6.35, 10.55], [6.11, 8.82, 11.6], [7.46, 6.78, 12.89], [6.12, 8.82, 14.18], [6.12, 6.35, 15.23], [7.48, 8.4, 16.44], [4.76, 5.94, 17.57], [6.12, 7.99, 18.75], [6.12, 5.53, 19.9], [7.49, 7.58, 21.06], [4.76, 5.13, 22.21], [6.12, 7.18, 23.42], [7.48, 2.67, 2.35], [6.12, 0.62, 3.56], [8.83, 3.07, 4.7], [7.48, 1.03, 5.87], [7.48, 3.48, 7.01], [6.11, 1.43, 8.2], [8.84, 3.9, 9.32], [7.47, 1.84, 10.55], [7.48, 4.31, 11.6], [8.85, 2.25, 12.89], [7.48, 4.31, 14.18], [7.48, 1.84, 15.23], [8.84, 3.89, 16.44], [6.11, 1.43, 17.57], [7.48, 3.48, 18.75], [7.48, 1.02, 19.9], [8.84, 3.07, 21.07], [6.12, 0.62, 22.2], [7.48, 2.67, 23.42], [8.84, 7.18, 2.34], [7.48, 5.13, 3.56], [10.2, 7.58, 4.69], [8.84, 5.54, 5.86], [8.83, 7.99, 7.02], [7.48, 5.94, 8.2], [10.2, 8.4, 9.31], [8.85, 6.36, 10.53], [8.83, 8.81, 11.6], [10.14, 6.72, 12.92], [8.84, 8.81, 14.19], [8.86, 6.37, 15.24], [10.22, 8.4, 16.42], [7.48, 5.94, 17.57], [8.84, 7.99, 18.74], [8.84, 5.53, 19.9], [10.2, 7.58, 21.07], [7.48, 5.13, 22.2], [8.84, 7.18, 23.42], [10.2, 2.67, 2.34], [8.83, 0.62, 3.56], [11.56, 3.07, 4.7], [10.2, 1.02, 5.87], [10.19, 3.48, 7.02], [8.84, 1.44, 8.19], [11.56, 3.89, 9.34], [10.18, 1.86, 10.52], [10.18, 4.31, 11.59], [11.56, 2.35, 12.91], [10.19, 4.32, 14.18], [10.21, 1.82, 15.22], [11.56, 3.89, 16.43], [8.84, 1.44, 17.57], [10.2, 3.48, 18.75], [10.2, 1.02, 19.89], [11.56, 3.07, 21.07], [8.84, 0.62, 22.21], [10.2, 2.67, 23.42], [2.04, 4.33, 12.2]], "top_of_the_easiest_route_A": [[0.68, 2.23, 0.0], [2.04, 0.2, 1.29], [2.04, 0.2, 24.47], [2.04, 6.74, 0.0], [3.4, 4.71, 1.29], [3.4, 4.71, 24.47], [3.4, 2.23, 0.0], [4.76, 0.2, 1.29], [4.76, 0.2, 24.47], [4.76, 6.74, 0.0], [6.12, 4.71, 1.29], [6.12, 4.71, 24.47], [6.12, 2.23, 0.0], [7.48, 0.2, 1.29], [7.48, 0.2, 24.47], [7.48, 6.74, 0.0], [8.84, 4.71, 1.29], [8.84, 4.71, 24.47], [8.84, 2.23, 0.0], [10.2, 0.2, 1.29], [10.2, 0.2, 24.47], [2.04, 2.67, 2.34], [0.68, 0.62, 3.56], [3.39, 3.07, 4.69], [2.04, 1.02, 5.86], [2.03, 3.48, 7.01], [0.68, 1.42, 8.19], [3.43, 3.88, 9.27], [2.05, 1.84, 10.54], [3.47, 2.17, 12.93], [2.16, 4.32, 14.14], [2.06, 1.86, 15.23], [3.44, 3.89, 16.43], [0.69, 1.43, 17.57], [2.05, 3.49, 18.74], [2.05, 1.03, 19.9], [3.4, 3.07, 21.07], [0.68, 0.62, 22.21], [2.04, 2.67, 23.42], [3.4, 7.18, 2.34], [2.04, 5.13, 3.56], [4.75, 7.58, 4.7], [3.4, 5.53, 5.87], [3.39, 7.99, 7.02], [2.03, 5.95, 8.2], [4.75, 8.41, 9.32], [3.43, 6.37, 10.54], [3.4, 8.84, 11.6], [4.77, 6.88, 12.9], [3.41, 8.83, 14.2], [3.42, 6.36, 15.24], [4.77, 8.4, 16.45], [2.04, 5.94, 17.57], [3.4, 7.99, 18.75], [3.4, 5.53, 19.9], [4.76, 7.58, 21.07], [2.04, 5.13, 22.21], [3.4, 7.18, 23.42], [4.76, 2.67, 2.34], [3.4, 0.62, 3.56], [6.11, 3.07, 4.7], [4.75, 1.02, 5.86], [4.76, 3.48, 7.0], [3.4, 1.44, 8.18], [6.1, 3.89, 9.33], [4.76, 1.88, 10.54], [4.91, 4.38, 12.8], [6.18, 2.16, 12.89], [4.77, 1.86, 15.24], [6.1, 3.89, 16.44], [3.41, 1.45, 17.59], [4.76, 3.49, 18.74], [4.76, 1.03, 19.9], [6.12, 3.07, 21.07], [3.4, 0.62, 22.21], [4.76, 2.67, 23.42], [6.12, 7.18, 2.35], [4.76, 5.13, 3.56], [7.48, 7.58, 4.7], [6.11, 5.53, 5.87], [6.11, 7.99, 7.01], [4.76, 5.96, 8.22], [7.46, 8.39, 9.33], [6.11, 6.34, 10.55], [6.11, 8.83, 11.59], [7.47, 6.77, 12.9], [6.14, 8.82, 14.19], [6.11, 6.35, 15.24], [7.48, 8.4, 16.44], [4.76, 5.95, 17.55], [6.13, 7.99, 18.75], [6.12, 5.53, 19.9], [7.49, 7.58, 21.07], [4.76, 5.13, 22.2], [6.12, 7.18, 23.42], [7.48, 2.67, 2.35], [6.12, 0.62, 3.55], [8.82, 3.07, 4.71], [7.47, 1.03, 5.86], [7.47, 3.48, 7.02], [6.1, 1.44, 8.19], [8.81, 3.9, 9.34], [7.46, 1.86, 10.53], [7.38, 4.3, 11.61], [8.86, 2.26, 12.89], [7.38, 4.32, 14.17], [7.48, 1.86, 15.24], [8.82, 3.89, 16.43], [6.12, 1.45, 17.59], [7.48, 3.49, 18.74], [7.48, 1.02, 19.91], [8.83, 3.07, 21.06], [6.12, 0.62, 22.21], [7.48, 2.67, 23.42], [8.84, 7.18, 2.35], [7.47, 5.13, 3.56], [10.2, 7.58, 4.7], [8.84, 5.54, 5.87], [8.82, 7.99, 7.0], [7.48, 5.94, 8.2], [10.16, 8.38, 9.28], [8.84, 6.35, 10.55], [8.8, 8.8, 11.59], [10.16, 6.73, 12.91], [8.86, 8.82, 14.18], [8.85, 6.36, 15.24], [10.22, 8.4, 16.43], [7.48, 5.94, 17.58], [8.85, 8.0, 18.74], [8.84, 5.54, 19.9], [10.21, 7.58, 21.06], [7.48, 5.13, 22.21], [8.84, 7.18, 23.42], [10.19, 2.67, 2.35], [8.83, 0.62, 3.56], [11.55, 3.07, 4.7], [10.19, 1.02, 5.87], [10.19, 3.48, 7.02], [8.82, 1.43, 8.2], [11.55, 3.88, 9.33], [10.17, 1.87, 10.54], [10.17, 4.31, 11.6], [11.57, 2.36, 12.93], [10.18, 4.32, 14.19], [10.21, 1.84, 15.23], [11.57, 3.89, 16.44], [8.84, 1.43, 17.57], [10.2, 3.48, 18.75], [10.2, 1.03, 19.9], [11.56, 3.07, 21.07], [8.84, 0.62, 22.21], [10.2, 2.67, 23.42], [2.17, 4.31, 11.6]]}, "run_times": ["search for forms and paths on the learned potential PET-MAD, 13 runs (107 to 154 atoms): 2 to 2,348 s each on 8 vCPUs (AMD EPYC, Intel Xeon).", "search for forms and paths on the learned potential PET-MAD, 2 runs (153 to 155 atoms): 1,396 to 5,833 s each on 16 vCPUs (AMD EPYC, Intel Xeon).", "force constants on the learned potential PET-MAD, from which DFT's optimiser starts, 8 runs (153 to 154 atoms): 61 to 231 s each on 8 vCPUs (AMD EPYC).", "r²SCAN relaxations of forms, paths and saddles in the DFT code, 10 runs (153 to 154 atoms): 24 to 78 s each on one H100.", "r²SCAN single point, with a search for lower electronic states, in the DFT code, 19 runs (107 to 154 atoms): 42 to 89 s each on one H100.", "PBEsol stresses of the perfect crystal, for its lattice, in the DFT code (1 atoms): 5 s on 16 vCPUs (AMD EPYC).", "PBEsol single point, with a search for lower electronic states, in the DFT code, 5 runs (153 to 154 atoms): 27 to 34 s each on one H100.", "RPBE stresses of the perfect crystal, for its lattice, in the DFT code (1 atoms): 5 s on 16 vCPUs (AMD EPYC).", "RPBE single point, with a search for lower electronic states, in the DFT code, 5 runs (153 to 154 atoms): 26 to 29 s each on one H100.", "r²SCAN single point, with a search for lower electronic states, in the DFT code, 2 runs (108 to 154 atoms): 49 to 67 s each on one H200.", "PBEsol single point, with a search for lower electronic states, in the DFT code (154 atoms): 23 s on one H200.", "RPBE single point, with a search for lower electronic states, in the DFT code (154 atoms): 34 s on one H200.", "r²SCAN relaxations of forms, paths and saddles in the DFT code, 5 runs (107 to 108 atoms): 413 to 1,141 s each on 8 vCPUs (AMD EPYC 9755).", "PBEsol single point, with a search for lower electronic states, in the DFT code, 4 runs (107 to 108 atoms): 218 to 416 s each on 8 vCPUs (AMD EPYC, AMD EPYC 9755).", "RPBE single point, with a search for lower electronic states, in the DFT code, 4 runs (107 to 108 atoms): 228 to 402 s each on 8 vCPUs (AMD EPYC, AMD EPYC 9755)."]}